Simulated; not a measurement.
{"material": "amorphous SiO₂/largely crystalline HfO₂ with an oxide layer of 75% Ge and 25% Ta", "family": "dipole layers between amorphous silica and largely crystalline hafnia", "design": {"dopant": "Ta", "codopant": "Ge", "share": 75}, "added_cations_1e14_per_cm2": {"Ge": 5.44, "Ta": 1.81}, "method": "Learned potentials made this structure. NEP89 quenched the two films, and PET-MAD relaxed them, and then, with every mass set to 25 u, melted the middle of the stack at 5000 K, held it at 3200 K for 4.5 ps, cooled it to 1400 K in 9 ps and then to 100 K, and relaxed it. r²SCAN at 500 eV (PAW, Γ point, dipole correction) then relaxed it for up to 12 steps, towards 0.12 eV/Å. Atoms tagged 0 stayed where the potentials put them, and those tagged 2 moved as one body. The undoped stacks' and crystalline oxides' values were calculated beforehand in the DFT code, with the same PAW files. A threshold shift is the vacuum step of a blank, which is the same stack with a layer of HfO₂, less this stack's.", "check_against_measurements": "This method missed its check: for six elements, differences between mean shifts were 0.32 V off, where 0.25 was allowed and predicting no change gives 0.44. That supports a large change's direction, and not its size. The other quantities are unchecked. No measured shift was compared for Ge.", "limits": "There is no silicon channel, gate metal or fixed charge, and the layer was put at the interface by hand. The potentials have no explicit long-range electrostatics. PET-MAD's energies favour large dipoles more than r²SCAN's do, so it probably exaggerates differences between layers. The slab's free faces can set its gap. The melt's height is fixed by an assumed volume for each oxide, which the added thickness mostly repeats.", "note": "This is one small glass. Its step scatters from glass to glass by 0.6 to 1.2 V, depending on the layer, so only the mean of many is a prediction. A state's shares are as the DFT code divides it among the atoms, and another division would give other shares.", "zero_of_the_shifts": "The blank only adds HfO₂ to HfO₂, which should shift nothing, yet its vacuum step lies 0.26 ± 0.05 V from that of the stack with no layer, for an unknown cause. So the zero of these shifts is unsure by about that much, and those from the blank were mostly more negative than the measured ones. This layer's mean shift is negative from the blank and positive from the stack with no layer, so the calculation doesn't show which way it moves a threshold.", "threshold_shift_of_all_cells_V": {"mean": -0.209, "standard_error": 0.072, "cells": 126, "mean_from_the_stack_with_no_layer": 0.06}, "r2SCAN": {"vacuum_step_hafnia_less_silica_eV": -1.351, "slab_gap_eV": 3.832, "highest_filled_state_shares": {"O": 0.95, "Si": 0.0, "Hf": 0.05, "Ta": 0.0, "Ge": 0.0}, "lowest_empty_state_shares": {"O": 0.51, "Si": 0.02, "Hf": 0.19, "Ta": 0.1, "Ge": 0.18}, "threshold_shift_V": -0.338, "largest_force_left_eV_per_angstrom": 0.106, "dopants": {"Ge": {"effective_coordination_number": 4.04, "oxygen_bond_angstrom": 1.762, "share_of_its_oxygens_on_Si": 0.33, "share_of_its_oxygens_on_Hf": 0.52}, "Ta": {"effective_coordination_number": 4.74, "oxygen_bond_angstrom": 1.921, "share_of_its_oxygens_on_Si": 0.22, "share_of_its_oxygens_on_Hf": 0.44}}, "Si_O_Si_bridges": 43, "oxygens_on_one_Si": 10, "O_O_bonds": 0}, "structure_from_the_learned_potentials": {"cell_angstrom": [10.5, 10.5, 29.0], "elements": "O O O O O O O O O Si O O Si Si O Si Si Si O O O O O O O Si O O O O O Si O O O O O O O O O O Si Si Si O Si O O O Si O O O Si Si O O Si Si Si O Si O Si Si O O Si O Si Si O Hf O O O O O O O Hf Hf O O O Hf Hf O Hf O O O Hf Hf O Hf O O O Hf O O O O O O Hf O O O O Hf O O Hf O Hf Hf O O O O Hf O Hf O O O O O Hf O Hf Hf O Hf Hf O Hf O Hf O O O Ta O O O O O Ge O O O O O O Ge Ge O Ge O Ge O O O Ge Ta", "tags": "1001000100101011101011011101100011011110001100100000001011101111101100002221211212211121211222111111121212112122211111221221121112222212212221221111111111111111111111111", "positions_angstrom": [[2.681, 1.974, 10.354], [7.977, 2.748, 6.78], [0.426, 9.484, 7.363], [4.009, 2.114, 12.542], [2.584, 2.646, 5.653], [4.185, 0.449, 6.114], [9.515, 9.741, 5.176], [1.849, 5.731, 9.923], [2.039, 4.202, 7.679], [7.746, 1.691, 7.976], [2.634, 10.377, 12.123], [6.371, 1.012, 7.519], [2.146, 0.838, 9.344], [0.568, 9.525, 5.736], [4.668, 7.237, 12.949], [5.309, 5.045, 9.656], [1.549, 6.196, 11.442], [9.56, 9.828, 8.15], [5.865, 0.182, 10.2], [1.297, 8.131, 5.239], [8.467, 5.976, 10.186], [3.208, 10.147, 9.472], [8.597, 4.931, 5.539], [0.072, 9.779, 12.078], [7.47, 2.179, 9.479], [1.021, 2.348, 14.138], [0.085, 3.268, 6.151], [8.962, 7.509, 12.45], [5.755, 6.211, 10.708], [8.351, 9.051, 7.395], [9.152, 0.88, 7.98], [5.559, 10.349, 6.772], [5.525, 3.926, 13.498], [0.058, 5.685, 11.726], [2.138, 6.81, 7.415], [9.523, 9.213, 9.642], [4.507, 8.374, 10.456], [6.544, 2.081, 11.929], [1.267, 0.914, 14.894], [9.245, 4.48, 8.123], [2.243, 1.184, 7.805], [7.773, 6.522, 7.49], [9.002, 6.035, 11.73], [1.548, 9.169, 12.351], [9.147, 3.828, 6.614], [1.614, 5.299, 5.356], [5.266, 3.074, 12.152], [8.038, 7.598, 5.153], [1.598, 0.23, 5.403], [6.657, 4.666, 8.75], [1.607, 3.85, 6.161], [4.051, 5.562, 8.673], [10.165, 6.702, 6.519], [6.602, 9.758, 5.632], [7.064, 1.19, 10.7], [1.216, 6.734, 6.08], [10.081, 3.132, 14.156], [1.75, 7.814, 11.5], [4.746, 9.67, 9.535], [2.69, 1.112, 6.236], [5.366, 7.545, 11.52], [2.392, 5.485, 12.646], [9.917, 10.349, 10.734], [0.621, 0.591, 9.885], [2.67, 1.519, 11.912], [8.066, 5.465, 8.67], [4.965, 3.834, 10.72], [8.513, 0.55, 11.131], [8.619, 6.443, 6.117], [5.19, 9.317, 8.004], [2.451, 5.576, 8.427], [8.099, 9.102, 5.783], [5.6, 3.945, 22.029], [4.13, 7.446, 23.417], [2.834, 2.199, 23.792], [9.088, 2.339, 18.995], [5.276, 9.195, 23.842], [7.597, 3.613, 15.3], [9.007, 6.25, 18.094], [8.129, 3.947, 21.839], [4.16, 2.496, 19.739], [6.716, 5.695, 22.32], [1.465, 2.199, 22.317], [1.547, 2.195, 20.127], [1.659, 9.434, 16.905], [6.807, 9.169, 16.379], [1.467, 9.197, 22.314], [7.794, 7.172, 16.408], [0.028, 2.195, 23.843], [3.1, 0.777, 19.509], [5.971, 6.127, 15.989], [2.835, 9.2, 23.789], [2.833, 5.702, 23.791], [4.13, 0.446, 23.419], [5.926, 3.829, 19.578], [6.552, 3.672, 17.705], [0.529, 2.269, 18.256], [7.914, 10.019, 13.864], [1.42, 4.175, 18.184], [9.108, 5.753, 15.498], [5.984, 9.372, 18.37], [2.88, 7.447, 21.832], [1.797, 9.292, 20.019], [5.274, 5.695, 23.842], [3.881, 0.507, 15.232], [8.084, 5.698, 23.796], [7.337, 0.513, 18.194], [8.081, 2.455, 17.128], [0.35, 3.948, 22.03], [6.976, 9.207, 20.134], [0.351, 7.448, 22.029], [0.028, 9.197, 23.842], [9.38, 7.447, 23.422], [9.434, 8.704, 19.565], [10.314, 0.275, 18.542], [0.162, 5.436, 17.112], [4.279, 8.579, 19.11], [2.692, 7.552, 19.678], [4.128, 3.945, 23.42], [8.13, 0.447, 21.838], [9.894, 3.481, 16.924], [8.086, 2.199, 23.797], [8.131, 7.446, 21.838], [5.595, 4.178, 15.471], [1.157, 7.227, 18.228], [6.717, 2.198, 22.322], [6.922, 7.508, 14.416], [3.954, 5.547, 14.939], [2.232, 1.324, 17.858], [2.879, 0.448, 21.833], [5.602, 0.448, 22.03], [9.382, 0.446, 23.421], [0.351, 0.447, 22.026], [1.465, 5.699, 22.316], [2.751, 4.078, 19.729], [5.276, 2.196, 23.847], [6.718, 9.197, 22.319], [8.481, 0.547, 19.749], [5.604, 7.446, 22.029], [9.38, 3.946, 23.424], [8.085, 9.2, 23.795], [8.03, 7.184, 19.685], [2.877, 3.948, 21.836], [0.027, 5.698, 23.844], [2.139, 3.413, 14.664], [2.432, 9.803, 15.296], [6.922, 5.563, 20.212], [3.922, 8.383, 15.413], [4.622, 0.426, 17.992], [1.805, 5.774, 20.294], [1.252, 5.858, 15.51], [8.871, 4.374, 14.361], [6.85, 2.14, 20.268], [6.614, 8.549, 11.787], [1.312, 2.098, 12.559], [8.329, 4.959, 12.786], [6.788, 7.497, 18.162], [4.322, 5.124, 19.312], [7.542, 0.021, 15.509], [4.658, 1.372, 16.497], [9.436, 8.467, 16.685], [4.93, 7.13, 14.718], [1.629, 8.787, 13.921], [7.67, 8.45, 13.139], [6.356, 1.384, 15.877], [4.285, 3.045, 16.443], [8.884, 0.963, 16.022], [2.338, 5.124, 14.37], [0.112, 8.898, 18.044]]}, "structure_after_r2SCAN": {"cell_angstrom": [10.5, 10.5, 29.0], "elements": "O O O O O O O O O Si O O Si Si O Si Si Si O O O O O O O Si O O O O O Si O O O O O O O O O O Si Si Si O Si O O O Si O O O Si Si O O Si Si Si O Si O Si Si O O Si O Si Si O Hf O O O O O O O Hf Hf O O O Hf Hf O Hf O O O Hf Hf O Hf O O O Hf O O O O O O Hf O O O O Hf O O Hf O Hf Hf O O O O Hf O Hf O O O O O Hf O Hf Hf O Hf Hf O Hf O Hf O O O Ta O O O O O Ge O O O O O O Ge Ge O Ge O Ge O O O Ge Ta", "tags": "1001000100101011101011011101100011011110001100100000001011101111101100002221211212211121211222111111121212112122211111221221121112222212212221221111111111111111111111111", "positions_angstrom": [[2.749, 1.97, 10.31], [7.977, 2.748, 6.78], [0.426, 9.484, 7.363], [4.035, 2.153, 12.528], [2.584, 2.646, 5.653], [4.185, 0.449, 6.114], [9.515, 9.741, 5.176], [1.821, 5.76, 9.896], [2.039, 4.202, 7.679], [7.746, 1.691, 7.976], [2.655, 10.419, 12.132], [6.371, 1.012, 7.519], [2.142, 0.843, 9.337], [0.568, 9.525, 5.736], [4.698, 7.329, 12.885], [5.307, 5.039, 9.638], [1.564, 6.26, 11.404], [9.56, 9.828, 8.15], [5.797, 0.216, 10.202], [1.297, 8.131, 5.239], [8.507, 6.041, 10.134], [3.16, 10.113, 9.463], [8.597, 4.931, 5.539], [0.084, 9.863, 12.066], [7.45, 2.193, 9.467], [1.052, 2.454, 14.035], [0.085, 3.268, 6.151], [9.027, 7.623, 12.34], [5.761, 6.194, 10.689], [8.351, 9.051, 7.395], [9.152, 0.88, 7.98], [5.559, 10.349, 6.772], [5.549, 4.01, 13.422], [0.088, 5.743, 11.745], [2.138, 6.81, 7.415], [9.577, 9.219, 9.641], [4.488, 8.349, 10.396], [6.557, 2.099, 11.915], [1.284, 1.028, 14.811], [9.245, 4.48, 8.123], [2.243, 1.184, 7.805], [7.773, 6.522, 7.49], [9.04, 6.13, 11.666], [1.547, 9.222, 12.326], [9.147, 3.828, 6.614], [1.614, 5.299, 5.356], [5.288, 3.104, 12.121], [8.038, 7.598, 5.153], [1.598, 0.23, 5.403], [6.657, 4.666, 8.75], [1.607, 3.85, 6.161], [4.051, 5.562, 8.673], [10.165, 6.702, 6.519], [6.602, 9.758, 5.632], [7.031, 1.196, 10.677], [1.216, 6.734, 6.08], [10.137, 3.275, 13.983], [1.738, 7.881, 11.452], [4.71, 9.674, 9.521], [2.69, 1.112, 6.236], [5.388, 7.556, 11.445], [2.476, 5.552, 12.549], [9.921, 10.391, 10.711], [0.61, 0.666, 9.878], [2.713, 1.557, 11.874], [8.066, 5.465, 8.67], [4.964, 3.82, 10.678], [8.478, 0.527, 11.067], [8.619, 6.443, 6.117], [5.19, 9.317, 8.004], [2.451, 5.576, 8.427], [8.099, 9.102, 5.783], [5.735, 4.08, 21.8], [4.265, 7.581, 23.187], [2.969, 2.334, 23.562], [9.221, 2.471, 18.774], [5.412, 9.33, 23.613], [7.672, 3.751, 15.161], [9.09, 6.389, 17.923], [8.264, 4.082, 21.61], [4.283, 2.614, 19.546], [6.851, 5.83, 22.09], [1.6, 2.333, 22.087], [1.669, 2.323, 19.895], [1.8, 9.555, 16.814], [6.894, 9.331, 16.178], [1.602, 9.332, 22.085], [7.874, 7.331, 16.213], [0.163, 2.33, 23.614], [3.227, 0.886, 19.289], [6.042, 6.262, 15.87], [2.97, 9.335, 23.56], [2.968, 5.836, 23.561], [4.265, 0.58, 23.19], [6.017, 3.948, 19.374], [6.626, 3.776, 17.5], [0.652, 2.398, 18.018], [7.894, 10.156, 13.633], [1.517, 4.31, 17.975], [9.188, 5.897, 15.338], [6.092, 9.538, 18.167], [3.015, 7.582, 21.602], [1.857, 9.408, 19.823], [5.41, 5.83, 23.612], [3.932, 0.624, 15.025], [8.219, 5.833, 23.566], [7.449, 0.652, 17.973], [8.182, 2.576, 16.93], [0.485, 4.083, 21.8], [7.07, 9.364, 19.925], [0.486, 7.583, 21.8], [0.163, 9.332, 23.613], [9.516, 7.582, 23.192], [9.505, 8.859, 19.364], [10.418, 0.413, 18.314], [0.243, 5.574, 16.946], [4.351, 8.839, 18.968], [2.79, 7.704, 19.453], [4.264, 4.08, 23.19], [8.265, 0.582, 21.608], [9.992, 3.616, 16.707], [8.221, 2.334, 23.567], [8.266, 7.581, 21.608], [5.675, 4.301, 15.389], [1.23, 7.349, 18.038], [6.852, 2.332, 22.092], [6.984, 7.626, 14.27], [4.008, 5.644, 14.868], [2.367, 1.459, 17.639], [3.014, 0.582, 21.604], [5.737, 0.582, 21.8], [9.517, 0.581, 23.191], [0.486, 0.582, 21.796], [1.6, 5.834, 22.086], [2.867, 4.205, 19.498], [5.411, 2.331, 23.617], [6.853, 9.332, 22.09], [8.59, 0.692, 19.528], [5.739, 7.581, 21.799], [9.515, 4.081, 23.194], [8.22, 9.334, 23.565], [8.107, 7.318, 19.47], [3.012, 4.082, 21.606], [0.162, 5.832, 23.615], [2.178, 3.504, 14.577], [2.486, 9.922, 15.173], [7.019, 5.693, 19.986], [3.992, 8.505, 15.311], [4.742, 0.585, 17.779], [1.942, 5.907, 20.063], [1.317, 5.994, 15.346], [8.937, 4.51, 14.23], [6.99, 2.267, 20.036], [6.661, 8.541, 11.614], [1.354, 2.175, 12.468], [8.311, 5.078, 12.69], [6.87, 7.661, 17.96], [4.437, 5.238, 19.052], [7.568, 0.188, 15.273], [4.696, 1.514, 16.282], [9.539, 8.603, 16.477], [4.978, 7.228, 14.635], [1.622, 8.834, 13.893], [7.704, 8.553, 12.974], [6.386, 1.534, 15.645], [4.322, 3.184, 16.304], [8.929, 1.115, 15.77], [2.412, 5.202, 14.268], [0.188, 9.027, 17.865]]}, "run_times": ["melt and quench of 2 cells with the learned potential PET-MAD, 64 runs (169 atoms): 2,138 to 6,758 s each on 4 vCPUs (AMD EPYC, Intel Xeon).", "r²SCAN relaxation, 127 runs (169 atoms): 109 to 902 s each on 16 vCPUs (AMD EPYC, Intel Xeon).", "HSE06 single point, 4 runs (169 atoms): 449 to 876 s each on 16 vCPUs (AMD EPYC, Intel Xeon)."]}